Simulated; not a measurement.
{"material": "amorphous In₂₀Ge₁₉Te₆₁", "family": "selector and phase-change alloys", "design": {"base": "Te", "second": "Ge", "second_percent": 19, "third": "In", "third_percent": 20, "fourth": null, "fourth_percent": 0}, "nominal_atomic_percent": {"Ge": 19.0, "In": 20.0, "Te": 61.0}, "method": "One cell of this glass, which learned potentials quenched from the melt and DFT then relaxed. One cell's values scatter about the glass's. The melts were cooled under a load, which was chosen to bring six trial glasses near their measured densities. So fast a quench leaves more disorder than a real glass has, and the composition may really crystallise or unmix. VASP then calculated the cells in r²SCAN+rVV10 at one k-point, without spin. A cell counts as relaxed if no force is over 0.15 eV/Å. A learned potential proposes how the ions follow a strain or a field, and directions in which it slides are pinned. That can leave one cell's modulus a fifth too high. The moduli are Voigt's averages, an upper bound. Neighbours are counted within 0.4 Å of the sum of their covalent radii but not across four-membered rings, and their means are over the atoms. The mean bond length averages each kind of bond's median. The formation energy is from the elements' crystals and molecules, whose runs had their own cutoff and k-meshes, with no correction. The electrons' responses are plain r²SCAN's. The spectrum is of independent electrons on a finer mesh, with the empty bands raised by HSE06's shift. Tauc's line is fitted where α is 100,000 to 400,000 per cm. The index is at 1550 nm, from that spectrum alone. The index leaves out the defects' absorption, below the Tauc gap or under 0.25 eV in r²SCAN. A nearly gapless cell's index can be a fifth from the others'.", "check_against_measurements": {"summary": "Against measurements on chalcogenide films and glasses, this method's mean error, and its root-mean-square error in a change, were: density 3% low and 4% (32 cases, and 1 with no value); Young's modulus 14% low and 20% (32 cases); index 7% high and 11% (18 cases); dielectric constant κ 4% high and 24% (8 cases, and 2 with no value); Tauc gap 22% low and 29% (27 cases). Over amorphous materials of all sorts, they were 1% high and 2% for 50 bond lengths, and 1% high and 13% for 53 coordination numbers. Between like materials the Tauc gap did no better than predicting no change. There were too few cases to judge dielectric constant κ. No formation energy or thermal conductivity was compared.", "properties": {"density": {"bar": "met", "least_change_taken_as_resolved": "10%"}, "Young's modulus": {"bar": "missed, with an error in a change of 20%, against a bar of 13% and 44% for predicting no change", "least_change_taken_as_resolved": "22%"}, "refractive index": {"bar": "missed, with an error in a change of 11%, against a bar of 3.5% and 22% for predicting no change", "least_change_taken_as_resolved": "13%"}, "mean bond length": {"bar": "missed, with an error in a change of 2.7% among films, against a bar of 2% and 22% for predicting no change", "least_change_taken_as_resolved": "4%"}, "mean coordination number": {"bar": "missed, with an error in a change of 13% (15% among films), against a bar of 10% and 69% for predicting no change", "least_change_taken_as_resolved": "17%"}}, "failed": {"Tauc gap, between like materials": "an error in a change of 29%, against a bar of 9% and 24% for predicting no change"}}, "atoms_in_the_cell": {"Ge": 19, "In": 20, "Te": 61}, "density_g_per_cm3": 5.55, "youngs_modulus_gpa": 20.796, "mean_coordination": 2.94, "mean_bond_length_angstrom": 2.781, "formation_energy_ev_per_atom": -0.119, "static_dielectric_constant": 26.913, "refractive_index": 4.117, "tauc_gap_ev": 0.501, "bulk_modulus_gpa": 18.646, "shear_modulus_gpa": 7.912, "electronic_dielectric_constant": 14.388, "hse06_gap_between_levels_at_gamma_ev": 0.744, "failures": [], "structure_from_the_learned_potential": {"cubic_cell_side_angstrom": 14.924, "positions_angstrom": {"Ge": [[1.469, 3.467, 3.487], [10.388, 14.802, 6.212], [6.621, 7.881, 7.474], [5.48, 11.927, 0.054], [1.813, 4.522, 12.582], [0.935, 11.569, 2.814], [1.621, 12.197, 6.539], [6.646, 11.486, 6.188], [1.292, 1.16, 0.726], [0.164, 0.734, 6.296], [3.096, 6.261, 0.989], [4.204, 14.31, 8.052], [6.219, 3.406, 8.019], [3.976, 8.657, 13.418], [13.558, 11.176, 11.423], [11.782, 10.639, 2.962], [12.463, 2.263, 8.054], [9.928, 5.42, 6.393], [8.151, 11.745, 2.501]], "In": [[13.501, 14.873, 3.332], [7.272, 2.904, 14.366], [3.296, 1.268, 11.642], [10.983, 13.864, 9.812], [9.875, 1.26, 1.964], [2.009, 12.868, 13.107], [12.322, 13.76, 14.377], [13.894, 8.697, 8.477], [10.925, 7.109, 4.62], [4.605, 5.477, 4.796], [10.56, 9.154, 13.694], [4.353, 11.76, 3.275], [7.352, 3.671, 3.568], [0.09, 7.832, 13.167], [7.068, 0.124, 11.052], [14.172, 5.161, 6.267], [7.668, 11.256, 9.364], [14.222, 8.333, 4.811], [11.204, 5.232, 13.085], [7.822, 4.191, 10.204]], "Te": [[1.309, 3.22, 6.133], [4.734, 4.091, 13.925], [6.384, 8.864, 9.879], [4.868, 11.78, 8.199], [12.333, 7.252, 14.664], [14.375, 12.548, 4.87], [6.288, 7.313, 13.712], [14.678, 4.767, 10.678], [9.059, 11.78, 7.025], [2.652, 8.941, 0.715], [10.204, 4.011, 2.654], [7.805, 9.613, 13.351], [14.209, 9.448, 2.262], [12.691, 3.225, 11.908], [13.277, 5.817, 3.709], [11.464, 1.427, 14.634], [11.339, 9.853, 10.995], [2.464, 7.638, 11.555], [4.612, 11.096, 12.61], [4.716, 6.133, 7.54], [6.44, 13.32, 4.344], [0.956, 7.392, 6.95], [7.75, 13.12, 0.179], [14.748, 1.249, 8.963], [14.733, 10.588, 13.667], [4.867, 2.659, 5.051], [2.322, 14.203, 9.865], [2.586, 10.29, 4.801], [14.761, 13.737, 0.894], [10.73, 13.96, 3.423], [9.096, 6.275, 11.688], [13.168, 7.307, 10.859], [12.167, 13.103, 7.434], [6.446, 9.09, 5.17], [3.553, 13.329, 1.093], [7.043, 1.392, 1.829], [14.296, 2.593, 2.051], [0.166, 11.057, 9.349], [13.198, 13.776, 11.676], [9.932, 8.672, 2.611], [12.243, 1.847, 5.466], [3.448, 2.015, 2.612], [6.061, 10.013, 1.798], [8.506, 3.241, 6.159], [0.64, 5.513, 14.832], [8.907, 6.92, 8.24], [8.704, 2.151, 12.095], [11.013, 11.47, 0.442], [0.917, 1.826, 13.057], [6.6, 0.539, 8.282], [11.997, 4.935, 8.094], [2.856, 14.536, 5.809], [2.091, 6.087, 3.544], [8.825, 12.806, 11.381], [10.157, 1.512, 9.005], [6.5, 6.229, 2.943], [12.001, 9.21, 6.381], [3.695, 3.366, 9.818], [5.243, 5.15, 11.43], [5.226, 14.899, 13.101], [9.162, 4.977, 0.222]]}}, "structure_relaxed_by_dft": {"cubic_cell_side_angstrom": 15.079, "positions_angstrom": {"Ge": [[1.502, 3.52, 3.506], [10.433, 14.909, 6.241], [6.713, 7.991, 7.554], [5.605, 12.114, 0.123], [1.822, 4.499, 12.735], [0.961, 11.681, 2.995], [1.592, 12.3, 6.574], [6.804, 11.572, 6.199], [1.344, 1.28, 0.754], [14.774, 0.715, 6.379], [3.076, 6.329, 0.948], [4.209, 14.371, 8.092], [6.236, 3.427, 8.078], [4.161, 8.856, 13.502], [13.767, 11.292, 11.512], [12.064, 10.743, 2.957], [12.231, 2.416, 8.051], [9.988, 5.504, 6.456], [8.335, 11.922, 2.509]], "In": [[13.622, 14.959, 3.4], [7.259, 2.902, 14.653], [3.241, 1.198, 11.647], [11.099, 14.088, 9.964], [9.982, 1.072, 2.034], [2.103, 13.091, 13.289], [12.553, 13.844, 14.577], [13.99, 8.742, 8.549], [10.978, 7.17, 4.634], [4.668, 5.526, 4.872], [10.716, 9.164, 13.911], [4.491, 11.836, 3.342], [7.457, 3.576, 3.709], [0.434, 8.028, 13.004], [7.048, 0.113, 11.222], [14.274, 5.198, 6.306], [7.773, 11.429, 9.425], [14.333, 8.461, 4.834], [11.261, 5.2, 13.285], [7.802, 4.241, 10.35]], "Te": [[1.121, 3.136, 6.125], [4.784, 4.263, 14.143], [6.598, 8.969, 9.997], [5.001, 11.857, 8.204], [12.463, 7.226, 14.801], [14.428, 12.416, 5.017], [6.421, 7.407, 13.792], [14.83, 4.855, 10.86], [9.215, 11.906, 7.077], [2.747, 9.025, 0.616], [10.327, 3.861, 2.73], [7.99, 9.701, 13.443], [14.503, 9.494, 2.235], [12.74, 3.303, 11.855], [13.384, 5.918, 3.755], [11.389, 1.253, 14.732], [11.518, 9.953, 11.197], [2.761, 8.172, 11.42], [4.774, 11.328, 12.806], [4.799, 6.242, 7.624], [6.575, 13.44, 4.395], [0.899, 7.441, 6.99], [7.864, 13.332, 0.171], [14.462, 1.533, 9.0], [15.02, 10.698, 13.729], [4.876, 2.697, 5.242], [2.369, 14.198, 9.942], [2.685, 10.388, 4.863], [15.028, 13.922, 0.878], [10.702, 13.907, 3.591], [9.28, 6.295, 11.716], [13.337, 7.45, 11.035], [12.256, 13.309, 7.554], [6.593, 9.163, 5.198], [3.558, 13.375, 1.168], [7.113, 1.323, 1.937], [14.619, 2.909, 1.913], [0.113, 11.155, 9.334], [13.355, 13.882, 11.81], [10.091, 8.871, 2.671], [12.341, 1.826, 5.472], [3.48, 2.015, 2.735], [6.174, 10.143, 1.776], [8.651, 3.267, 6.315], [0.6, 5.8, 14.805], [8.984, 7.013, 8.306], [8.617, 2.198, 12.292], [11.215, 11.532, 0.464], [0.924, 1.906, 13.173], [6.576, 0.508, 8.419], [12.083, 5.116, 8.152], [2.908, 14.592, 5.825], [2.13, 6.121, 3.59], [8.888, 12.98, 11.492], [10.114, 1.573, 9.322], [6.666, 6.18, 3.076], [12.101, 9.263, 6.427], [3.745, 3.36, 9.894], [5.209, 5.207, 11.577], [5.17, 0.011, 13.257], [9.282, 4.873, 0.347]]}}, "run_times": ["melt and quench on a learned NEP in LAMMPS, and an anneal on PET-MAD-S 1.6, 6 runs (100 atoms): 1,054 to 1,424 s each on 4 vCPUs (AMD EPYC).", "r²SCAN+rVV10 relaxation in VASP, 6 runs (100 atoms): 400 to 1,157 s each on 16 vCPUs (AMD EPYC, Intel Xeon).", "r²SCAN response to a field in VASP, 3 runs (100 atoms): 2,599 to 8,331 s each on 16 vCPUs (AMD EPYC).", "r²SCAN+rVV10 force constants in VASP, 3 runs (100 atoms): 586 to 1,997 s each on 16 vCPUs (AMD EPYC, Intel Xeon).", "r²SCAN+rVV10 elastic constants in VASP, 6 runs (100 atoms): 774 to 1,671 s each on 16 vCPUs (AMD EPYC, Intel Xeon).", "HSE06 levels in VASP, 4 runs (100 atoms): 136 to 308 s each on 16 vCPUs (AMD EPYC).", "r²SCAN optical spectrum in VASP, 4 runs (100 atoms): 415 to 808 s each on 16 vCPUs (AMD EPYC).", "r²SCAN response to a field in VASP, with no result: 8,748 s on 16 vCPUs (AMD EPYC)."]}